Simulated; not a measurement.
{"formula": "PdPtAg14", "space_group": "Amm2", "property": "orbital make-up of the electronic states", "method": {"name": "r²SCAN, with Löwdin's projections of the states", "program": "our DFT code", "known_error": "In our tests on 61 crystals, our DFT code and VASP agreed within 0.05 eV on a centre and 1 point on a share nine times in ten, but another choice of orbitals often changes a share by 10 to 60% of itself, and typically moves a centre by 0.1 eV, or by 0.3 for an early metal's d and 0.7 for a metal's p."}, "notes": ["Our DFT code projects the states on free atoms' orbitals, made orthogonal by Löwdin's method, and our own script averages over energy, so counts and shares are approximate.", "A shell's centre is the mean energy of the middle 80% of its filled states, over all its element's atoms, and its marks are the means around their 10% and 90% points. Its count includes its share of the bonds, so a formally empty shell has one too.", "Energies are from the Fermi level, and states are counted down to −12 eV. A shell may have gaps between its marks, so its centre is a mean and needn't be a level. Weight in a distant band can pull a mark far out, and the centre too.", "Densities of states are of both spins, and are converged to about 5%, except beside narrow peaks and in dips. Those at the Fermi level are averaged over about 0.1 eV, so beside a steep edge they take in its tail.", "These states are calculated without spin–orbit coupling, which would split Pt 5d."], "caution": "Some of these results are doubtful; see the notes after them.", "structure": {"cell": {"a": 9.412, "b": 5.789, "c": 9.956}, "sites": [["Pd", "2a", 0, 0, 0], ["Pt", "2a", 0, 0, 0.5001], ["Ag", "2b", 0.5, 0, 0.1645], ["Ag", "2b", 0.5, 0, 0.6644], ["Ag", "4c", 0.2484, 0, 0.3329], ["Ag", "4c", 0.2495, 0, 0.833], ["Ag", "4d", 0, 0.2495, 0.7508], ["Ag", "4e", 0.5, 0.2499, 0.4147], ["Ag", "8f", 0.2461, 0.2501, 0.5816]], "relaxed_in": "r²SCAN", "starting_structure": "a calculated one from the Alexandria database"}, "values": {"filled_shells": {"Pd 4d": {"electrons_per_atom": 9.5, "centre_eV": -2.14, "lower_mark_eV": -4.6, "upper_mark_eV": -1.0}, "Pt 5d": {"electrons_per_atom": 9.3, "centre_eV": -2.29, "lower_mark_eV": -5.0, "upper_mark_eV": -0.9}, "Ag 4d": {"electrons_per_atom": 9.9, "centre_eV": -4.69, "lower_mark_eV": -6.1, "upper_mark_eV": -3.2}}, "states_at_the_fermi_level_per_eV_per_atom": 0.3, "mean_states_per_eV_per_atom_in_ranges_from_the_fermi_level": {"−1.5 to 0 eV": 0.41, "−0.3 to 0 eV": 0.29, "0 to 0.3 eV": 0.3, "0 to 1.5 eV": 0.26}, "shares_at_the_fermi_level_percent": {"Ag 4d": 14, "Pt 5d": 8, "Pd 4d": 7, "the rest": 71}, "states_at_the_fermi_level_per_eV_per_atom_of_its_element": {"Pd 4d": 0.32, "Pt 5d": 0.4, "Ag 4d": 0.046}}, "ground_state": {"method": "r²SCAN", "program": "our DFT code", "energy_above_hull_meV_per_atom": 13, "magnetic_order": "none"}, "notes_on_the_results": {"notes": ["Within 1.5 eV of the Fermi level the density of states, per eV and atom and averaged over about 0.1 eV, is highest (0.59) at −1.15 eV. Within 1.5 eV of the Fermi level it is lowest (0.18) at +0.50 eV.", "The rest of the states lies in shells that aren't named, such as most elements' outer s, or in no orbital, as between the atoms. At the Fermi level it is so large that the named shells are a poor description. Most metals' empty p shells aren't projected on, so their neighbours' counts and shares take in part of that weight."]}, "run_times": {"this_property": ["Our DFT code, r²SCAN single point with density of states (16 atoms, 196 k-points, 1,183-point k-mesh for the density of states): 3.0 min on 16 vCPUs (Intel Xeon)."]}}